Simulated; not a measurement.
{"material": "amorphous La₁O₁.₂₉N₀.₁₄ on GaN", "family": "amorphous insulators on GaN and silicon carbide", "design": {"channel": "GaN", "host": "La", "guest": null, "share": 0.3, "nitrogen": 0.1}, "what": "one cell of amorphous La₁O₁.₂₉N₀.₁₄", "formula": "La37N5O48", "method": "Quenched from the melt with the learned potential PET-MAD, which also gave the vibrations, and relaxed with its cell in r²SCAN (our DFT code). The gap with vibrations is from one snapshot, so its difference from the gap at rest is noisy. A gap is at Γ. It passes over one filled level for every 20 anions, and up to as many empty ones that are spread over fewer than ten atoms. The optical permittivity is from r²SCAN in VASP.", "check_against_measurements": {"summary": "Barriers for holes were compared with 18 photoemission values from three groups, mostly of simple oxides on GaN. A change of insulator within one group's values was 0.63 eV off, against 1.03 eV for predicting no change, but among the metal oxides alone it was hardly better than predicting no change. Barriers for electrons failed the same check (1.6 eV off, no better than no change), and oxynitrides, the interface's own dipole and the other properties are unchecked.", "properties": {"barrier for holes": {"bar": "missed, with an error in a change of 0.63 eV, where 0.5 was allowed and predicting no change gives 1.03", "least_change_taken_as_resolved": "0.65 eV"}}, "failed": {"barrier for electrons": "an error in a change of 1.63 eV, against a bar of 0.50 and 1.60 for predicting no change"}}, "known_limit": "Against 12 measured cases on GaN and SiC, ten of this method's conduction edges were within about 0.8 eV, as often high as low. MgO's was about 3 eV too low, and that of an oxide of Al and Ti 1.5 eV too high. So a change in the barrier for electrons between insulators was no better than predicting none.", "caveats": ["By our own rule, a cell is partly crystallised if its cations' strongest Bragg peak is over half a perfect crystal's. Glassy ones have 0.15 to 0.4 of it, and some lie between.", "The hybrid's gaps of these glasses can miss those of real films by about 2 eV either way. Silica's is 9.9 eV against a measured 8.9 (Afanas'ev and Stesmans, 2000), and MgO's barriers on GaN are 2.3 eV for holes and 0.1 for electrons, against a measured 1.2 and 2.8 (Supardan and colleagues, 2019)."], "quench_ps": 14.1, "partly_crystallised": true, "density_g_cm3": 6.33, "optical_permittivity_zz": 4.687, "gap_ev": {"r2scan": 2.697, "hse06": 3.537, "dielectric_dependent_pbe0": 3.989, "dielectric_dependent_pbe0_with_vibrations": 3.747}, "cations": {"La": {"anions_around": 6.514, "median_bond_angstrom": 2.496}}, "largest_force_left_ev_angstrom": 0.022, "structure_from_learned_potential": {"lattice_angstrom": [[11.62, 0.0, 0.0], [0.0, 11.62, 0.0], [0.0, 0.0, 11.62]], "sites_fractional": [["La", 0.4461, 0.8327, 0.574], ["La", 0.2072, 0.0358, 0.9999], ["N", 0.8106, 0.6553, 0.8915], ["O", 0.361, 0.5381, 0.6795], ["La", 0.1253, 0.588, 0.0778], ["O", 0.3578, 0.9001, 0.007], ["La", 0.6869, 0.9149, 0.2559], ["O", 0.1701, 0.4753, 0.4714], ["La", 0.7863, 0.3891, 0.9942], ["La", 0.9536, 0.8223, 0.8816], ["O", 0.3242, 0.2351, 0.4529], ["O", 0.4885, 0.6763, 0.9694], ["La", 0.8831, 0.9103, 0.47], ["La", 0.629, 0.3738, 0.3116], ["O", 0.5317, 0.0621, 0.6939], ["O", 0.8066, 0.1082, 0.5167], ["O", 0.0807, 0.2119, 0.3117], ["La", 0.0097, 0.1326, 0.7786], ["O", 0.7608, 0.5306, 0.3522], ["O", 0.7942, 0.1562, 0.7788], ["La", 0.6171, 0.6633, 0.4122], ["O", 0.0281, 0.656, 0.2537], ["O", 0.3326, 0.9836, 0.5294], ["O", 0.2782, 0.1663, 0.1661], ["N", 0.4677, 0.5064, 0.3818], ["O", 0.6135, 0.7296, 0.1992], ["O", 0.9603, 0.6031, 0.5924], ["N", 0.868, 0.2335, 0.106], ["La", 0.3001, 0.3388, 0.2699], ["O", 0.1354, 0.2243, 0.9199], ["La", 0.4952, 0.9646, 0.8809], ["La", 0.0218, 0.8574, 0.2078], ["La", 0.4065, 0.8326, 0.1858], ["La", 0.1372, 0.8913, 0.619], ["O", 0.8722, 0.9929, 0.2801], ["La", 0.7896, 0.0731, 0.0047], ["O", 0.3091, 0.6474, 0.1802], ["N", 0.4759, 0.3354, 0.1926], ["O", 0.4355, 0.7622, 0.3856], ["La", 0.797, 0.5901, 0.7102], ["O", 0.1263, 0.1123, 0.6107], ["La", 0.1576, 0.5794, 0.6709], ["La", 0.4212, 0.3928, 0.5487], ["O", 0.6256, 0.6601, 0.6209], ["O", 0.599, 0.2948, 0.5117], ["O", 0.6979, 0.417, 0.7628], ["La", 0.6712, 0.7669, 0.987], ["La", 0.0614, 0.2788, 0.1064], ["O", 0.4077, 0.1411, 0.9203], ["O", 0.956, 0.4706, 0.085], ["O", 0.9819, 0.0175, 0.9545], ["O", 0.8124, 0.7641, 0.3551], ["O", 0.9064, 0.3452, 0.4447], ["La", 0.2388, 0.0503, 0.3476], ["O", 0.7089, 0.9219, 0.8626], ["La", 0.9579, 0.5407, 0.4136], ["O", 0.1004, 0.7835, 0.0151], ["O", 0.204, 0.5558, 0.8804], ["La", 0.4894, 0.1498, 0.1237], ["La", 0.2826, 0.3703, 0.8938], ["La", 0.7959, 0.291, 0.611], ["La", 0.3162, 0.1092, 0.6908], ["O", 0.0997, 0.7471, 0.7593], ["O", 0.0698, 0.9122, 0.4146], ["O", 0.9309, 0.9283, 0.6839], ["O", 0.3764, 0.2958, 0.7249], ["N", 0.2246, 0.9658, 0.8045], ["O", 0.4449, 0.7963, 0.7698], ["La", 0.8188, 0.6305, 0.181], ["O", 0.9867, 0.3089, 0.6772], ["La", 0.0977, 0.2808, 0.5075], ["O", 0.4468, 0.0132, 0.2888], ["La", 0.5621, 0.2625, 0.8175], ["O", 0.2099, 0.9253, 0.1989], ["O", 0.6541, 0.1541, 0.2902], ["O", 0.6353, 0.9169, 0.4816], ["O", 0.6044, 0.965, 0.0766], ["La", 0.729, 0.993, 0.681], ["La", 0.2681, 0.7669, 0.8796], ["La", 0.4767, 0.5278, 0.1045], ["La", 0.5112, 0.5907, 0.7864], ["O", 0.2505, 0.7297, 0.5612], ["La", 0.8623, 0.1862, 0.3116], ["O", 0.4748, 0.4287, 0.9174], ["O", 0.2239, 0.4139, 0.0932], ["O", 0.6811, 0.489, 0.1216], ["O", 0.648, 0.218, 0.9838], ["La", 0.5422, 0.1007, 0.4502], ["O", 0.8353, 0.8253, 0.1004], ["La", 0.2908, 0.6295, 0.383]]}, "structure_after_r2scan": {"lattice_angstrom": [[11.56, -0.486, -0.105], [-0.486, 12.364, -0.075], [-0.105, -0.075, 10.991]], "sites_fractional": [["La", 0.4705, 0.8681, 0.5642], ["La", 0.199, 0.0437, 0.0144], ["N", 0.7771, 0.6785, 0.895], ["O", 0.3018, 0.4913, 0.6276], ["La", 0.125, 0.5943, 0.0792], ["O", 0.3529, 0.9293, 0.011], ["La", 0.6698, 0.8573, 0.273], ["O", 0.1126, 0.5415, 0.4675], ["La", 0.8467, 0.3298, 0.9419], ["La", 0.9292, 0.8374, 0.8815], ["O", 0.3815, 0.2309, 0.4519], ["O", 0.4119, 0.7098, 0.9896], ["La", 0.8563, 0.9085, 0.5019], ["La", 0.6979, 0.3343, 0.2322], ["O", 0.5329, 0.0562, 0.6727], ["O", 0.7988, 0.1323, 0.5285], ["O", 0.1126, 0.224, 0.3211], ["La", 0.0482, 0.1349, 0.7521], ["O", 0.7554, 0.5128, 0.3009], ["O", 0.8699, 0.2075, 0.774], ["La", 0.6073, 0.6088, 0.393], ["O", 0.9801, 0.6527, 0.2157], ["O", 0.3147, 0.9734, 0.5408], ["O", 0.2948, 0.1529, 0.175], ["N", 0.4344, 0.4888, 0.3701], ["O", 0.6094, 0.6693, 0.1682], ["O", 0.8863, 0.5268, 0.618], ["N", 0.8839, 0.2306, 0.131], ["La", 0.3556, 0.3303, 0.2536], ["O", 0.1407, 0.2214, 0.9285], ["La", 0.5084, 0.9924, 0.8859], ["La", 0.001, 0.8564, 0.2082], ["La", 0.3641, 0.8377, 0.1958], ["La", 0.1437, 0.8804, 0.6108], ["O", 0.8482, 0.976, 0.2905], ["La", 0.7952, 0.0475, 0.0708], ["O", 0.2796, 0.6575, 0.2175], ["N", 0.5127, 0.3034, 0.1414], ["O", 0.4758, 0.754, 0.3851], ["La", 0.7313, 0.5661, 0.7332], ["O", 0.1542, 0.1584, 0.5803], ["La", 0.0916, 0.5726, 0.6851], ["La", 0.4735, 0.3864, 0.5626], ["O", 0.5605, 0.5816, 0.6132], ["O", 0.6451, 0.3114, 0.4789], ["O", 0.6963, 0.3811, 0.7684], ["La", 0.6281, 0.7798, 0.9633], ["La", 0.0842, 0.2917, 0.119], ["O", 0.4126, 0.1399, 0.9157], ["O", 0.998, 0.4451, 0.0273], ["O", 0.9866, 0.9888, 0.0301], ["O", 0.797, 0.7333, 0.4214], ["O", 0.9398, 0.3434, 0.4368], ["La", 0.2407, 0.0694, 0.3686], ["O", 0.7404, 0.9328, 0.8847], ["La", 0.9227, 0.5729, 0.4053], ["O", 0.0991, 0.7775, 0.0087], ["O", 0.2108, 0.5836, 0.8625], ["La", 0.4901, 0.1085, 0.1419], ["La", 0.2476, 0.3872, 0.8518], ["La", 0.8177, 0.324, 0.6005], ["La", 0.3373, 0.1211, 0.6909], ["O", 0.0509, 0.7487, 0.7387], ["O", 0.0467, 0.9201, 0.4288], ["O", 0.9225, 0.9663, 0.7011], ["O", 0.392, 0.3027, 0.74], ["N", 0.1978, 0.9847, 0.7935], ["O", 0.4951, 0.8176, 0.773], ["La", 0.7985, 0.607, 0.1039], ["O", 0.0835, 0.3653, 0.7052], ["La", 0.141, 0.3391, 0.5069], ["O", 0.4454, 0.0039, 0.3166], ["La", 0.5426, 0.3129, 0.9133], ["O", 0.1989, 0.9308, 0.2143], ["O", 0.6717, 0.1398, 0.2639], ["O", 0.6546, 0.9314, 0.4844], ["O", 0.591, 0.9337, 0.0991], ["La", 0.7417, 0.0623, 0.734], ["La", 0.248, 0.7957, 0.8758], ["La", 0.4318, 0.56, 0.1005], ["La", 0.412, 0.6213, 0.7562], ["O", 0.2858, 0.7329, 0.624], ["La", 0.9076, 0.1645, 0.3446], ["O", 0.4489, 0.4847, 0.9025], ["O", 0.2493, 0.4308, 0.091], ["O", 0.7169, 0.4265, 0.0395], ["O", 0.6662, 0.1473, 0.9357], ["La", 0.5863, 0.1188, 0.4511], ["O", 0.8083, 0.8126, 0.114], ["La", 0.303, 0.6155, 0.4319]]}, "run_times": ["r²SCAN and HSE06 on the channel's crystal in our DFT code (4 atoms): 11 s on 16 vCPUs (Intel Xeon).", "melt, quench and vibrations of the glass with PET-MAD, 6 runs (90 atoms): 1,530 to 3,086 s each on 4 vCPUs (AMD EPYC).", "r²SCAN relaxation of the glass in our DFT code, 6 runs (90 atoms): 169 to 448 s each on 16 vCPUs (AMD EPYC, Intel Xeon).", "levels of the glass in our DFT code, once with HSE06 and twice with dielectric-dependent PBE0, 6 runs (90 atoms): 265 to 980 s each on 16 vCPUs (AMD EPYC, Intel Xeon).", "melt and quench of the insulator on the channel with PET-MAD, 10 runs (274 atoms): 891 to 1,240 s each on 16 vCPUs (Intel Xeon).", "r²SCAN relaxation of the stack in our DFT code, 10 runs (364 atoms): 626 to 1,572 s each on 16 vCPUs (Intel Xeon)."]}